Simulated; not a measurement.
{"formula": "Ce2Cu2O2TeSe", "space_group": "P4mm", "property": "Bader charges", "method": {"name": "r²SCAN, with Bader's analysis of the density", "program": "our DFT code", "known_error": "In our tests on over 100 crystals, our DFT code's and VASP's mean charges of an element differed by 0.01 e in the median, and by about 0.3 e at most, in perchlorates, where our DFT code's match a calculation with all the electrons."}, "notes": ["A Bader charge is not an oxidation state: in a salt it's usually smaller, and in an alloy it also counts how the atoms share the space.", "Our own script averages the atoms' charges, and gives any maximum of the density on a bond between two like atoms of a non-metal or metalloid to those atoms.", "The values leave out spin–orbit coupling.", "The remaining notes are on the crystal's structure and ground state.", "r²SCAN leaves the 4f electron of trivalent Ce at the Fermi level, which can make an insulator a metal. A partly filled 4f shell has several states in r²SCAN, and a calculation can end in one that is up to 0.1 eV per atom above the lowest. r²SCAN binds monovalent Cu in oxides too weakly against divalent Cu and the metal, by about 0.1 eV for each Cu atom in our test against measurement. So it makes Cu₂O unstable against CuO and Cu, though the real one is stable.", "Beside the open 4f shell of trivalent Ce, Eu or Yb, the gap in r²SCAN usually opens at the 4f levels, and was 4 to 8 times too narrow in our tests on five oxides.", "r²SCAN can choose the wrong magnetic order, or give one to a crystal that really has none."], "caution": "The crystal's structure or ground state is in some doubt; see the notes after the results.", "structure": {"cell": {"a": 4.074, "c": 9.087}, "sites": [["Ce", "1a", 0, 0, 0], ["Ce", "1b", 0.5, 0.5, 0.2633], ["Cu", "2c", 0.5, 0, 0.6589], ["O", "2c", 0.5, 0, 0.1326], ["Te", "1a", 0, 0, 0.4724], ["Se", "1b", 0.5, 0.5, 0.8188]], "relaxed_in": "r²SCAN", "starting_structure": "a calculated one from the Open Quantum Materials Database"}, "values": {"mean_charges_e": {"Ce": 2.0, "Cu": 0.29, "O": -1.33, "Te": -0.89, "Se": -1.02}, "mean_basin_volumes_Å3": {"Ce": 18.9, "Cu": 14.1, "O": 13.0, "Te": 32.7, "Se": 26.0}}, "ground_state": {"method": "r²SCAN", "program": "our DFT code", "energy_above_hull_meV_per_atom": 33, "magnetic_order": "ferromagnetic", "kind_of_order_is_decided_in_this_method": false}, "notes_on_the_results": {"notes": ["The remaining notes are on the crystal's structure and ground state.", "The magnetic order is undecided, since an order that lay near or below parallel spins in rougher runs has no final run on this structure.", "A distortion to a lower symmetry shifts atoms by up to 0.02 Å, which is averaged out in the structure that is given."]}, "run_times": {"this_property": ["Our DFT code, r²SCAN single point with Bader charges, with its SCF unconverged (16 atoms, 126 k-points, spin-polarised): 11 min on 16 vCPUs (Intel Xeon).", "Our DFT code, r²SCAN single point with Bader charges (16 atoms, 126 k-points, spin-polarised): 15 min on 16 vCPUs (Intel Xeon).", "Together these used 7.0 vCPU-hours."]}}